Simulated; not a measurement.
{"formula": "Zn4Ga", "space_group": "C2/m", "property": "relaxed structure and formation energy", "method": {"name": "r²SCAN", "program": "dft", "known_error": "On alloys and other crystals with few anions or none in our tests, it missed measured formation enthalpies by 0.05 eV per atom and volumes by 1.5% on average. Its competing phases and elements may have used any of our builds. Put on one zero, their energies agreed within 0.13 meV per atom in nine of ten, but about one magnetic run in fifty ended in another state."}, "notes": ["A learned potential took the relaxation's first steps, and DFT finished it. No distortion of lower symmetry was looked for, except any that an order of spins or orbitals brings, so the crystal may be unstable against one.", "The hull is built from a list of measured and predicted phases of these elements, in the same method. Most of those were relaxed by a learned potential and then loosely by DFT, which in a few left the potential's cell as it was.", "The states at the Fermi level are averaged over about 0.1 eV.", "A label such as Zn1 counts that element's sites, in the structure's order.", "The formation energy is relative to hcp Zn and α-Ga."], "structure": {"cell": {"a": 8.193, "b": 3.765, "c": 5.981, "beta": 123.69}, "sites": [["Zn", "4i", 0.193, 0, 0.7891], ["Zn", "4i", 0.3956, 0, 0.5925], ["Ga", "2a", 0, 0, 0]], "relaxed_in": "r²SCAN", "before_relaxation": {"source": "a calculated one from the Alexandria database", "space_group": "C2/m", "cell": {"a": 8.396, "b": 3.838, "c": 6.105, "beta": 125.65}, "sites": [["Zn", "4i", 0.1954, 0, 0.7908], ["Zn", "4i", 0.3976, 0, 0.5954], ["Ga", "2a", 0, 0, 0]]}}, "values": {"formation_energy_eV_per_atom": 0.047, "energy_above_hull_meV_per_atom": 47, "cohesive_energy_eV_per_atom": 1.7, "band_gap_eV": 0.0, "states_at_fermi_level_per_eV_per_atom": 0.23, "unenhanced_sommerfeld_coefficient_mJ_per_K2_per_mol_of_atoms": 0.55, "density_g_per_cm3": 7.17, "volume_Å3_per_atom": 15.35, "magnetic_order": "none", "dimensions_of_bonding": 3, "is_polar": false, "nearest_neighbours_Å": {"Zn–Zn": 2.5, "Zn–Ga": 2.51}, "neighbours": {"Zn1": "8 Zn at 2.51 to 3.13 Å and 3 Ga (1 at 2.51 and 2 at 2.82 Å)", "Zn2": "8 Zn at 2.50 to 2.77 Å and 3 Ga (2 at 2.81 and 1 at 3.21 Å)", "Ga": "12 Zn (10 at 2.51 to 2.82 and 2 at 3.21 Å) [distorted cuboctahedron]"}, "shortest_distances_of_other_pairs_Å": {"Ga–Ga": 3.77}, "lowest_mixture_of_other_formulas": [{"formula": "Zn", "share_of_atoms": 0.8}, {"formula": "Ga", "share_of_atoms": 0.2}], "energy_above_that_mixture_meV_per_atom": 47}, "notes_on_the_results": {"notes": ["Another structure of this formula, one from Alexandria in space group R-3m, lies 13 meV per atom above the crystal.", "No lower state came from starting with parallel spins."]}, "run_times": {"relaxation_and_ground_state": ["The learned potential PET-MAD, first guess at the structure, which DFT may not use (5 atoms): 18 s on 4 vCPUs (AMD EPYC).", "r²SCAN single point, 5 runs (5 atoms): from 6 s (120 k-points, spin-polarised) to 17 s (1,080 k-points) on 4 vCPUs (AMD EPYC), summing to 54 s.", "r²SCAN relaxation, 4 runs (5 atoms): from 12 s (576 k-points, 9 steps) to 17 s (480 k-points, 16 steps) on 16 vCPUs (AMD EPYC), summing to 56 s.", "r²SCAN single point with band energies (5 atoms, 672 k-points, bands at 710 k-points): 9 s on 16 vCPUs (AMD EPYC).", "Together these used 22 vCPU-minutes."]}}